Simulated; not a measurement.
{"material": "amorphous B₆₁H₃₁N₈ at 1.175 g/cm³", "nominal_atomic_percent": {"B": 61.0, "H": 31.0, "N": 8.0}, "how_its_cells_were_made": "Learned potentials (NEPs) cooled 6 melts of about 127 atoms (starting temperature 1700 to 2200 K) at 3.8 to 18 K/ps, at the stated density. Of several coolings of each, the amorphous one of lowest energy was annealed by the learned potential PET-MAD. The amorphous ones were 6 from NEP89. VASP, in r²SCAN+rVV10 without spin, then relaxed each glass's atoms at 0 K. Springs hindered gas molecules from forming while it was hot. The density is an input. So fast a quench leaves far more dangling bonds than a real film has, and the composition may really crystallise or unmix.", "cell": "Number 3 of 4. One cell's values scatter about the glass's.", "atoms_in_the_cell": {"B": 78, "H": 40, "N": 10}, "structure": {"method": "A learned potential's quench, last relaxed in r²SCAN+rVV10 by our DFT code.", "cubic_cell_side_angstrom": 11.309, "positions_angstrom": {"B": [[0.71, 6.82, 0.6], [2.08, 3.83, 10.93], [3.11, 4.45, 9.63], [3.63, 0.07, 4.79], [6.5, 1.8, 9.43], [7.6, 0.64, 8.6], [5.94, 1.43, 10.99], [4.85, 1.02, 9.54], [10.41, 11.01, 5.82], [9.95, 10.84, 10.68], [2.55, 7.43, 9.73], [5.96, 1.09, 7.94], [1.11, 5.02, 0.77], [9.11, 9.88, 6.38], [1.11, 9.02, 6.62], [8.48, 9.43, 10.32], [3.0, 5.28, 11.15], [1.95, 5.87, 8.9], [5.79, 7.93, 8.56], [0.69, 4.21, 5.16], [0.31, 6.12, 7.25], [5.27, 9.87, 11.22], [3.72, 8.91, 4.02], [7.24, 10.26, 9.08], [5.81, 5.57, 5.55], [1.44, 4.09, 9.29], [10.26, 10.66, 7.59], [8.92, 0.58, 9.77], [11.18, 8.44, 9.5], [2.35, 6.45, 1.09], [0.44, 9.98, 5.27], [0.57, 10.69, 6.86], [7.37, 0.45, 10.4], [6.5, 8.18, 6.42], [4.59, 6.1, 6.67], [1.3, 5.14, 2.56], [3.52, 6.92, 11.18], [7.48, 5.44, 6.08], [5.69, 9.36, 9.53], [9.91, 8.88, 7.87], [0.1, 8.28, 5.34], [11.07, 5.78, 10.96], [9.67, 8.13, 6.22], [0.35, 5.42, 9.39], [4.79, 7.8, 7.13], [11.18, 1.91, 5.34], [10.53, 0.3, 9.18], [7.39, 7.55, 7.99], [5.44, 10.83, 8.56], [7.22, 9.96, 6.2], [10.15, 9.13, 10.77], [0.75, 7.12, 10.11], [8.1, 7.03, 6.41], [9.4, 8.13, 9.53], [6.95, 6.82, 5.12], [6.96, 9.93, 10.76], [8.05, 8.67, 6.91], [4.85, 6.49, 8.37], [11.18, 7.79, 7.13], [6.06, 5.21, 7.41], [8.29, 8.93, 8.64], [10.08, 9.42, 4.99], [2.14, 2.07, 5.25], [6.77, 10.94, 7.47], [1.81, 7.47, 3.39], [9.28, 0.83, 8.12], [0.14, 10.15, 9.9], [0.35, 4.15, 10.66], [0.18, 9.51, 8.1], [6.35, 11.18, 0.48], [0.52, 5.99, 4.73], [3.6, 6.12, 9.51], [2.02, 7.81, 0.02], [7.78, 5.85, 7.75], [4.37, 10.52, 9.81], [5.26, 7.28, 5.47], [4.7, 0.23, 11.25], [6.54, 6.34, 8.88]], "H": [[3.95, 3.75, 9.19], [3.53, 5.58, 6.45], [3.79, 0.54, 0.63], [7.09, 10.19, 5.03], [8.17, 4.58, 5.63], [3.23, 10.35, 9.52], [7.3, 7.07, 4.01], [1.97, 9.54, 3.14], [4.26, 6.94, 3.71], [2.37, 2.78, 0.09], [6.84, 2.94, 9.34], [1.31, 0.27, 7.11], [3.9, 1.65, 9.23], [5.92, 2.4, 0.36], [2.24, 8.72, 6.65], [5.88, 4.08, 7.7], [10.88, 5.49, 8.36], [3.96, 8.65, 7.06], [2.75, 8.36, 9.03], [6.81, 6.04, 10.0], [9.3, 6.96, 9.56], [0.04, 1.16, 9.14], [5.43, 4.76, 4.76], [10.3, 8.69, 0.55], [4.62, 7.25, 0.15], [8.67, 5.26, 8.27], [9.42, 1.79, 7.44], [1.98, 8.95, 0.34], [6.7, 11.24, 1.61], [0.08, 7.3, 1.48], [1.85, 6.12, 7.67], [1.27, 3.32, 8.39], [5.59, 1.8, 7.07], [1.15, 10.46, 10.41], [1.07, 10.45, 4.4], [10.85, 3.29, 10.8], [9.52, 9.41, 3.94], [9.91, 5.87, 11.22], [4.83, 9.13, 0.71], [10.2, 0.05, 0.41]], "N": [[4.46, 7.72, 4.33], [2.53, 8.7, 3.2], [2.19, 6.29, 2.59], [0.32, 5.33, 6.05], [0.73, 4.82, 3.87], [10.3, 1.0, 5.23], [4.02, 10.2, 4.53], [0.96, 2.79, 5.44], [0.71, 7.33, 4.39], [3.14, 1.31, 5.09]]}}, "density": {"method": "It's an input.", "g_per_cm3": 1.18}, "pressure": {"method": "The static pressure at that density, in r²SCAN+rVV10 by our DFT code.", "known_error": "It was within 1.5 GPa of VASP's in 19 films. It depends on the quench, and isn't a prediction of a deposited film's stress.", "gpa": -0.3}, "thermal_conductivity": {"method": "Calculated by the harmonic theory of Allen and Feldman, in r²SCAN+rVV10 without spin, by our plane-wave PAW DFT code. That relaxed the cell's atoms again at its volume, to 0.003 eV/Å, and found its force constants by perturbation theory, at 500 eV and the k-point (¼, ¼, ¼). They were interpolated to 4×4×4 wavevectors. The long-ranged forces of the Born charges are left out in this cell, where the filled and empty levels at that k-point, which may be a defect's, lie within 0.5 eV, and the levels there are smeared by 0.05 eV. A mode's diffusivity sums its couplings to the others by the heat flux, and we gave that sum's delta function a Gaussian's standard deviation of 2 meV, which is four spacings of the lower half of the modes. The modes have Bose–Einstein statistics, and the structure is frozen at every temperature. Anharmonicity, the long free paths of sound waves, any electrons' heat and a film's interfaces are left out.", "known_error": "It failed its check, and can read far too low. For 17 films of silicon nitride, silicon and carbon at room temperature, it gave a median 0.7 of the measured value, and 0.4 to 1.0 for eight in ten. It told them apart no better than one constant does. Hydrogenated silicon came out at a third of the measured value, and a bulk diamond-like carbon at under a tenth. Three carbon films read 0.8 to 1.5 at room temperature, and 0.4 to 0.9 at 100 K.", "cautions": ["Some of these results are doubtful; see the notes after them."], "at_300_k_w_per_m_k": 0.31, "along_x_y_and_z_at_300_k_w_per_m_k": [0.326, 0.282, 0.322], "by_temperature_w_per_m_k": {"100 K": 0.133, "150 K": 0.183, "200 K": 0.23, "250 K": 0.273, "300 K": 0.31, "400 K": 0.365, "500 K": 0.401, "600 K": 0.425}, "notes_on_the_results": {"cautions": ["In this cell, halving or doubling the Gaussian changes the value at 300 K by 12%.", "In this cell, halving or doubling the Gaussian changes the value at 100 K by 12%."]}}, "notes_on_the_results": {"remarks": ["At this density 1 of the 6 melts ended with a large hole, or with no network that runs through the cell in all three directions, and is left out.", "One melt gave no relaxation. The relaxation stalled.", "The cells that count have small voids, as 3% of their volume lies over 2.5 Å from any atom."]}, "run_times": ["r²SCAN+rVV10 relaxation, perturbation theory and Allen–Feldman sums in our DFT code (128 atoms): 1,038 s on 16 vCPUs (AMD EPYC)."]}